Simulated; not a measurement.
{"material": "amorphous Sn₇₀Mg₃₀ oxide", "nominal_atomic_percent": {"Mg": 11.11, "O": 62.96, "Sn": 25.93}, "how_its_cells_were_made": "The learned potential PET-MAD-S 1.6 cooled 6 melts of about 100 atoms (starting temperature 3300 to 3800 K) at 72 to 84 K/ps, with its pressure corrected to DFT's, to 45% of their starting temperature, and then to 300 K in a few ps. VASP, in r²SCAN+rVV10 without spin, then relaxed each glass's atoms and volume at 0 K. Springs kept the hot anions from pairing. So fast a quench leaves more disorder than a real glass has, and the composition may really crystallise or unmix.", "cell": "Number 1 of 6. One cell's values scatter about the glass's.", "atoms_in_the_cell": {"Mg": 11, "O": 63, "Sn": 26}, "structure": {"method": "A learned potential's quench, last relaxed in r²SCAN+rVV10 by our DFT code.", "cubic_cell_side_angstrom": 10.736, "positions_angstrom": {"Mg": [[2.77, 9.07, 5.08], [3.89, 3.86, 1.89], [0.89, 5.3, 7.7], [0.25, 1.63, 4.91], [4.56, 1.15, 10.48], [8.97, 6.4, 6.99], [8.25, 7.74, 3.68], [4.48, 8.91, 0.62], [3.37, 6.48, 6.68], [6.14, 10.07, 2.78], [10.59, 10.42, 10.08]], "O": [[0.41, 6.83, 0.54], [4.26, 8.08, 9.58], [6.71, 8.23, 10.65], [6.15, 1.25, 3.61], [3.07, 4.54, 0.16], [3.58, 1.62, 6.62], [8.01, 10.08, 2.03], [3.11, 2.59, 9.01], [6.72, 6.78, 4.45], [1.73, 6.14, 5.43], [2.34, 4.21, 6.75], [9.17, 1.72, 2.85], [6.57, 1.44, 10.1], [8.01, 6.33, 8.78], [0.76, 1.71, 6.84], [8.45, 4.35, 0.85], [0.3, 3.57, 1.11], [10.62, 5.56, 3.2], [8.82, 9.47, 9.7], [4.15, 7.46, 4.93], [2.93, 8.52, 7.09], [2.31, 6.35, 8.57], [5.42, 5.28, 2.57], [3.22, 2.07, 1.08], [0.96, 0.53, 3.46], [1.03, 1.3, 9.87], [8.29, 6.73, 1.96], [0.41, 3.83, 8.99], [2.04, 7.96, 3.24], [2.87, 5.09, 3.04], [4.56, 4.25, 5.43], [7.11, 9.35, 4.32], [7.81, 3.85, 3.96], [10.65, 7.07, 7.72], [5.76, 5.5, 10.41], [3.4, 2.38, 3.84], [6.44, 10.13, 8.53], [1.46, 9.0, 10.04], [8.2, 3.24, 8.56], [3.8, 10.44, 3.92], [0.14, 9.94, 1.23], [5.39, 8.01, 2.25], [7.19, 5.08, 6.51], [3.27, 7.15, 0.99], [0.68, 3.42, 4.39], [6.57, 1.57, 6.14], [0.58, 10.09, 8.0], [9.29, 2.6, 5.6], [8.43, 8.55, 6.9], [5.74, 3.04, 8.26], [4.63, 5.37, 8.06], [9.37, 0.16, 4.86], [0.68, 8.99, 5.59], [2.91, 9.88, 1.4], [5.87, 7.77, 7.41], [9.34, 6.53, 5.07], [5.51, 10.54, 0.94], [10.05, 4.65, 6.75], [8.99, 0.85, 7.65], [10.0, 8.45, 3.29], [3.65, 0.05, 8.99], [4.89, 9.97, 6.12], [9.13, 1.02, 10.72]], "Sn": [[2.45, 4.17, 4.73], [9.84, 9.92, 6.61], [7.88, 1.7, 4.53], [9.71, 4.49, 4.75], [4.75, 1.07, 5.09], [1.7, 3.14, 10.41], [1.36, 8.16, 8.33], [6.51, 6.59, 1.19], [6.71, 4.84, 8.46], [3.83, 6.84, 2.97], [1.48, 8.42, 1.2], [2.7, 0.75, 2.55], [9.95, 2.81, 7.65], [0.42, 7.29, 4.44], [4.02, 3.47, 7.43], [9.92, 5.63, 1.37], [3.79, 6.14, 9.91], [9.86, 10.38, 2.83], [9.28, 2.6, 1.03], [5.98, 8.32, 5.49], [2.07, 0.97, 8.17], [7.52, 8.29, 8.75], [4.59, 9.31, 8.06], [7.1, 1.47, 8.17], [7.43, 10.44, 0.14], [6.3, 4.92, 4.7]]}}, "density": {"method": "The volume that VASP's r²SCAN+rVV10 gave after the learned potential's quench.", "known_error": "It was 4% from the measured density (root mean square) in 45 oxide glasses and dense films.", "g_per_cm3": 5.85}, "thermal_conductivity": {"method": "Calculated by the harmonic theory of Allen and Feldman, in r²SCAN+rVV10 without spin, by our plane-wave PAW DFT code. That relaxed the cell's atoms again at its volume, to 0.003 eV/Å, and found its force constants by perturbation theory, at 500 eV and Γ. They were interpolated to 4×4×4 wavevectors, with the long-ranged forces of the Born charges. A mode's diffusivity sums its couplings to the others by the heat flux, and we gave that sum's delta function a Gaussian's standard deviation of 1.2 meV, which is four spacings of the lower half of the modes. The modes have Bose–Einstein statistics, and the structure is frozen at every temperature. Anharmonicity, the long free paths of sound waves, any electrons' heat and a film's interfaces are left out.", "known_error": "It usually reads low, and it failed its check on films. For about 55 bulk oxide glasses at room temperature, it gave a median 0.8 of the measured value, and 0.65 to 1.1 for eight in ten. About a quarter of those were measured as diffusivities, which we multiplied by our own heat capacities. For 19 oxide and nitride films the median was 0.8 too, but that range was 0.5 to 1.6, and it predicted the changes between one laboratory's films no better than assuming none. In–Zn and In–Ga–Zn oxides read 0.45 to 0.75, and no oxide of Hf or Zr could be checked. Other temperatures are nearly unchecked, and the cold values can be much lower still, as Si₃N₄'s was at 100 K.", "at_300_k_w_per_m_k": 0.847, "along_x_y_and_z_at_300_k_w_per_m_k": [0.896, 0.849, 0.797], "by_temperature_w_per_m_k": {"100 K": 0.431, "150 K": 0.596, "200 K": 0.712, "250 K": 0.792, "300 K": 0.847, "400 K": 0.915, "500 K": 0.952, "600 K": 0.974}}, "dielectric_response": {"method": "Perturbation theory in r²SCAN+rVV10 by our DFT code, on a shifted 2×2×2 mesh, with the ions' part from the harmonic modes at Γ. One soft mode can dominate that part in a cell.", "known_error": "These weren't themselves checked against measurements. In 356 oxide cells both constants were a median 2% above those of a method in VASP, whose static constant erred by about 25% against measured oxides. That one was 1.6 to 1.8 times too high for five of nine films with much La or Zr, and only 0.4 to 0.6 of the four highest measured constants, those of Nb₂O₅, SrTa₂O₆, LaLuO₃ and a bismuth borate.", "electronic_dielectric_constant": 4.02, "static_dielectric_constant": 13.6, "mean_born_charges_e": {"Mg": 2.14, "O": -2.03, "Sn": 4.01}}, "run_times": ["r²SCAN+rVV10 relaxation, perturbation theory with a field and Allen–Feldman sums in our DFT code (100 atoms): 588 s on 16 vCPUs (AMD EPYC)."]}